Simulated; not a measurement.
{"formula": "ZnF2", "space_group": "P4_2/mnm", "property": "relaxed structure and ground state", "method": {"name": "PBE", "program": "VASP 6.6.1", "in_general": "The crystal is relaxed with density functional theory in VASP, a plane-wave PAW code, using PBE, a GGA functional, with spin. DFT starts from a learned potential's guess (PET-MAD or PET-OMat) where that lies near the starting structure, and from the starting structure too where the guess goes far. A few collinear magnetic orders are tried wherever a moment survives, and the relaxation keeps the starting symmetry unless such an order lowers it. All this is at 0 K, for perfectly ordered crystals, without zero-point energy, spin–orbit coupling, a Hubbard U or long-range dispersion forces. VASP gives the energies, forces and stresses, and our own optimiser moves the atoms and the cell, with the stress corrected for the finite cutoff."}, "structure": {"cell": {"a": 4.804, "c": 3.176}, "sites": [["Zn", "2a", 0, 0, 0], ["F", "4f", 0.3043, 0.3043, 0]], "relaxed_in": "PBE", "starting_structure": "a measured one from the Crystallography Open Database", "before_relaxation": {"space_group": "P4_2/mnm", "cell": {"a": 4.704, "c": 3.134}, "sites": [["Zn", "2a", 0, 0, 0], ["F", "4f", 0.3035, 0.3035, 0]]}}, "values": {"volume_Å3_per_atom": 12.22, "density_g_per_cm3": 4.68, "formation_energy_eV_per_atom": -2.292, "band_gap_eV": 3.5, "least_direct_gap_eV": 3.5, "magnetic_order": "none"}, "measured": ["Measured at 293 K: a = 4.704 Å and c = 3.134 Å (O'Toole and Streltsov, Acta Crystallographica B, 2001; COD 2103615). The relaxed volume is 5.7% larger. In the measured cell, the relaxed fractional coordinates put every atom within 0.01 Å of its measured place."], "notes_on_the_results": {"notes": ["Relaxed ZnF₂: space group P4_2/mnm, 6 atoms in the primitive cell, 12.22 Å³ per atom, 4.68 g/cm³", "Neighbours: Zn has 6 F at 2.07 Å [ZnF₆ octahedron, angles 80 to 100°]. F has 3 Zn at 2.07 Å. The shortest Zn–Zn distance is 3.18 Å.", "Formation energy: −2.292 eV per atom, from hcp Zn (space group P6_3/mmc) and F₂ molecules.", "Magnetism: no moments survive from a start with parallel spins.", "Band gap (PBE): 3.50 eV, direct, at Γ. The valence bands are as high at R, to within 0.01 eV."]}, "run_times": {"this_calculation": ["VASP, PBE single point, 2 runs (6 atoms): 8 s (72 k-points, spin-polarised, light settings) and 15 s (252 k-points) on 16 vCPUs (AMD EPYC).", "The learned potential PET-OMat, finite-difference Hessian to precondition DFT's relaxation (6 atoms): 12 s on 4 vCPUs (AMD EPYC).", "VASP, PBE relaxation (6 atoms, 72 k-points, 3 steps): 40 s on 16 vCPUs (Intel Xeon).", "VASP, PBE single point with band energies (6 atoms, 175 k-points, bands at 110 k-points): 30 s on 16 vCPUs (AMD EPYC).", "Together these used 26 vCPU-minutes."]}}